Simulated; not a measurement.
{"series": "Nb in place of Al at the grain boundaries of RhAl (CsCl type)", "what_changes": "the boundary", "about": "These values are gathered from the members' own records, and the series may have further members that aren't given here. A pair of members is compared in the methods that have both. The methods disagree on it if two put it in opposite orders, each by more than any stated margin, and it's otherwise too close to tell if one is within that margin. Signs are counted likewise. A percentage is null where the mean size is within the margin. Agreement between methods doesn't show that they're right.", "quantities": [{"quantity": "segregation energy, in eV: the guest's lowest form at the boundary less its lowest in the bulk, so negative where it's bound", "methods_and_checks": ["r²SCAN relaxations, from a learned potential's search, with the other methods as single points on those structures, scaled to their own lattices. They're at 0 K, with one guest in a small periodic cell. A guest is kept to its named sort of site, in the bulk too, though it may prefer another. In our tests on 6 cases in conducting compounds, twice the area moved the lowest segregation energy by 0.03 eV on average (3% of the mean size, and at most 0.05 eV), and the change in the work of separation by 0.02 eV on average (2% of the mean size, and at most 0.03 eV). Harder searches on other potentials found a form over 0.05 eV lower, in the bulk or at the boundary, in 1 of 20 random cases, and on the faces in 1 of 20. The wider cells were of NiAl, RuAl and TiN, the searches were in those, ZrN and TaN, and neither had a silicide or an antisite. Too few measurements could be compared to pass or fail our segregation energies in conducting compounds. Against the only one, a loosely measured free energy in NiAl, r²SCAN bound the guest too strongly, by 438% of the measured size."], "members": [{"member": "Σ5 (310)[001] symmetric tilt boundary", "r²SCAN": -1.13, "PBEsol": -1.04, "RPBE": -0.94}, {"member": "Σ3 (111)[1-10] symmetric tilt boundary", "r²SCAN": -0.42, "PBEsol": -0.39, "RPBE": -0.38}], "agreement": {"margin": 0.05, "all methods": {"on_each_member's_sign": {"agree": 2, "disagree": 0}, "on_each_pair's_order": {"agree": 1, "disagree": 0}}, "PBEsol against r²SCAN": {"on_each_member's_sign": {"agree": 2, "disagree": 0}, "on_each_pair's_order": {"agree": 1, "disagree": 0}, "mean_difference": 0.06, "mean_absolute_difference_as_percent_of_the_mean_size": 7.7, "mean_absolute_difference_in_changes_between_members_as_percent_of_their_mean_size": 8.5}, "RPBE against r²SCAN": {"on_each_member's_sign": {"agree": 2, "disagree": 0}, "on_each_pair's_order": {"agree": 1, "disagree": 0}, "mean_difference": 0.115, "mean_absolute_difference_as_percent_of_the_mean_size": 14.8, "mean_absolute_difference_in_changes_between_members_as_percent_of_their_mean_size": 21.1}}}, {"quantity": "change in the ideal work of separation, in eV for each guest, when the boundary is parted into two free faces, with the guest in its lowest form on or just under either face", "methods_and_checks": ["r²SCAN relaxations, from a learned potential's search, with the other methods as single points on those structures, scaled to their own lattices. They're at 0 K, with one guest in a small periodic cell. A guest is kept to its named sort of site, in the bulk too, though it may prefer another. In our tests on 6 cases in conducting compounds, twice the area moved the lowest segregation energy by 0.03 eV on average (3% of the mean size, and at most 0.05 eV), and the change in the work of separation by 0.02 eV on average (2% of the mean size, and at most 0.03 eV). Harder searches on other potentials found a form over 0.05 eV lower, in the bulk or at the boundary, in 1 of 20 random cases, and on the faces in 1 of 20. The wider cells were of NiAl, RuAl and TiN, the searches were in those, ZrN and TaN, and neither had a silicide or an antisite. Too few measurements could be compared to pass or fail our changes to cohesion in conducting compounds. r²SCAN had the right sign for 0 of 2 guests that mechanical tests find to strengthen NiAl's boundaries, or for 2 of 2 with the guest left where the cut finds it. No other compound was checked."], "members": [{"member": "Σ5 (310)[001] symmetric tilt boundary", "r²SCAN": 0.09, "PBEsol": 0.04, "RPBE": 0.04}, {"member": "Σ3 (111)[1-10] symmetric tilt boundary", "note": "So its faces are metastable, and the value of a guest that disturbs them is unsure by up to about 0.3 eV. ", "r²SCAN": -1.16, "PBEsol": -1.04, "RPBE": -0.93}], "agreement": {"margin": 0.05, "all methods": {"on_each_member's_sign": {"agree": 1, "disagree": 0, "too_close_to_tell": 1}, "on_each_pair's_order": {"agree": 1, "disagree": 0}}, "PBEsol against r²SCAN": {"on_each_member's_sign": {"agree": 1, "disagree": 0, "too_close_to_tell": 1}, "on_each_pair's_order": {"agree": 1, "disagree": 0}, "mean_difference": 0.035, "mean_absolute_difference_as_percent_of_the_mean_size": 13.6, "mean_absolute_difference_in_changes_between_members_as_percent_of_their_mean_size": 13.6}, "RPBE against r²SCAN": {"on_each_member's_sign": {"agree": 1, "disagree": 0, "too_close_to_tell": 1}, "on_each_pair's_order": {"agree": 1, "disagree": 0}, "mean_difference": 0.09, "mean_absolute_difference_as_percent_of_the_mean_size": 22.4, "mean_absolute_difference_in_changes_between_members_as_percent_of_their_mean_size": 22.4}}}]}